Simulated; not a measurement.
{"series": "Lone atoms going under C54-TiSi₂(131)", "what_changes": "the guest", "about": "These values are gathered from the members' own records, and the series may have further members that aren't given here. A pair of members is compared in the methods that have both. The methods disagree on it if two put it in opposite orders, each by more than any stated margin, and it's otherwise too close to tell if one is within that margin. Signs are counted likewise. A percentage is null where the mean size is within the margin. Agreement between methods doesn't show that they're right.", "quantities": [{"quantity": "the shallow state's energy over that on the face, in eV", "methods_and_checks": ["Plane-wave PAW DFT in VASP 6.6.1, with its usual datasets at 450 eV. rev-vdW-DF2 made the structures, from the proposals of the learned potential PET-MAD. RPBE, BEEF-vdW and r²SCAN+rVV10 are single points on those, with all lengths scaled to each one's own lattice. The face is an ideal one, in a small cell with no other defect, and energies are electronic unless they say otherwise. The shallow zone is the first 2 to 3 Å under the face, and the deep one the next as many. The values are for one atom going under, while any others stay on the face. Our check against measurements, mostly quoted ones, had only lone atoms in pure metals, with no halogen and only two on a lattice site. It added the interstitials' zero-point energies. For the deepest H's energy against the enthalpy of solution in the bulk, in 14 cases (H), rev-vdW-DF2 was off by a mean 0.11 eV (24% of their mean size), and by 21% in the changes between them, which met our mark. The first figure is 42% in RPBE, 52% in BEEF-vdW and 23% in r²SCAN+rVV10. For the face's state against the deepest, beside the enthalpy of segregation, in 15 cases (C, S, Si and H), rev-vdW-DF2 was off by a mean 0.29 eV (23% of their mean size), and by 56% in the changes between them, which missed our mark. The first figure is 25% in RPBE, 25% in BEEF-vdW and 30% in r²SCAN+rVV10. Those on a lattice site were off by 0.70 eV (50%) and 0.75 eV (79%), against measurements that we had marked beforehand as weak. For the barriers against measured ones, most of which are of diffusion in the bulk and were set beside the inner hop's, in 15 cases (C, H, N and O), rev-vdW-DF2 was off by a mean 0.24 eV (18% of their mean size), and by 34% in the changes between them, which missed our mark. The first figure is 17% in RPBE, 19% in BEEF-vdW and 19% in r²SCAN+rVV10."], "members": [{"member": "H", "rev-vdW-DF2": 0.69, "RPBE": 0.7, "BEEF-vdW": 0.77, "r²SCAN+rVV10": 0.71}, {"member": "B", "note": "The top before the shallow state has a minimum on its outer side that lies 0.13 eV under that side's state, so the barrier from there is that much higher.", "rev-vdW-DF2": -0.29, "RPBE": -0.32, "BEEF-vdW": -0.34, "r²SCAN+rVV10": -0.35}, {"member": "C", "note": "The shallow state has one of the film's atoms 1.4 Å off its site, so its energy includes that rearrangement. The top before the shallow state has a minimum on its inner side that lies 0.14 eV under that side's state, so the barrier from there is that much higher. The top before the shallow state is mainly a motion of other atoms than the one that goes in, so its prefactors are rough.", "rev-vdW-DF2": 0.18, "RPBE": 0.38, "BEEF-vdW": 0.34, "r²SCAN+rVV10": 0.34}, {"member": "N", "rev-vdW-DF2": 1.34, "RPBE": 1.5, "BEEF-vdW": 1.48, "r²SCAN+rVV10": 1.5}, {"member": "O", "note": "The top before the deep state may be too high, as another route couldn't be settled in DFT. Its proposed saddle didn't converge.", "rev-vdW-DF2": 1.99, "RPBE": 2.22, "BEEF-vdW": 2.25, "r²SCAN+rVV10": 2.21}, {"member": "F", "note": "The shallow state has one of the film's atoms 1.5 Å off its site, so its energy includes that rearrangement. The shallow state isn't the lowest that was found. A structure with one of the film's atoms moved by over 1.5 Å lies 0.13 eV lower, in rev-vdW-DF2 on the structures' mesh, and such structures weren't sought for themselves. The deep state isn't the lowest that was found. A structure with one of the film's atoms moved by over 1.5 Å lies 0.34 eV lower, in rev-vdW-DF2 on the structures' mesh, and such structures weren't sought for themselves.", "rev-vdW-DF2": 2.94, "RPBE": 3.3, "BEEF-vdW": 3.21, "r²SCAN+rVV10": 3.06}, {"member": "P", "note": "The shallow state has one of the film's atoms 1.5 Å off its site, so its energy includes that rearrangement. The shallow state isn't the lowest that was found. A structure with one of the film's atoms moved by over 1.5 Å lies 3.29 eV lower, in rev-vdW-DF2 on the structures' mesh, and such structures weren't sought for themselves. The deep state isn't the lowest that was found. A structure with one of the film's atoms moved by over 1.5 Å lies 3.76 eV lower, in rev-vdW-DF2 on the structures' mesh, and such structures weren't sought for themselves.", "rev-vdW-DF2": 3.71, "RPBE": 3.75, "BEEF-vdW": 3.86, "r²SCAN+rVV10": 4.12}], "agreement": {"margin": 0.05, "all methods": {"on_each_member's_sign": {"agree": 7, "disagree": 0}, "on_each_pair's_order": {"agree": 21, "disagree": 0}}, "RPBE against rev-vdW-DF2": {"on_each_member's_sign": {"agree": 7, "disagree": 0}, "on_each_pair's_order": {"agree": 21, "disagree": 0}, "mean_difference": 0.139, "mean_absolute_difference_as_percent_of_the_mean_size": 9.2, "mean_absolute_difference_in_changes_between_members_as_percent_of_their_mean_size": 9.4}, "BEEF-vdW against rev-vdW-DF2": {"on_each_member's_sign": {"agree": 7, "disagree": 0}, "on_each_pair's_order": {"agree": 21, "disagree": 0}, "mean_difference": 0.144, "mean_absolute_difference_as_percent_of_the_mean_size": 10.0, "mean_absolute_difference_in_changes_between_members_as_percent_of_their_mean_size": 7.1}, "r²SCAN+rVV10 against rev-vdW-DF2": {"on_each_member's_sign": {"agree": 7, "disagree": 0}, "on_each_pair's_order": {"agree": 21, "disagree": 0}, "mean_difference": 0.147, "mean_absolute_difference_as_percent_of_the_mean_size": 10.3, "mean_absolute_difference_in_changes_between_members_as_percent_of_their_mean_size": 9.8}}}, {"quantity": "the deep state's energy over that on the face, in eV", "methods_and_checks": ["Plane-wave PAW DFT in VASP 6.6.1, with its usual datasets at 450 eV. rev-vdW-DF2 made the structures, from the proposals of the learned potential PET-MAD. RPBE, BEEF-vdW and r²SCAN+rVV10 are single points on those, with all lengths scaled to each one's own lattice. The face is an ideal one, in a small cell with no other defect, and energies are electronic unless they say otherwise. The shallow zone is the first 2 to 3 Å under the face, and the deep one the next as many. The values are for one atom going under, while any others stay on the face. Our check against measurements, mostly quoted ones, had only lone atoms in pure metals, with no halogen and only two on a lattice site. It added the interstitials' zero-point energies. For the deepest H's energy against the enthalpy of solution in the bulk, in 14 cases (H), rev-vdW-DF2 was off by a mean 0.11 eV (24% of their mean size), and by 21% in the changes between them, which met our mark. The first figure is 42% in RPBE, 52% in BEEF-vdW and 23% in r²SCAN+rVV10. For the face's state against the deepest, beside the enthalpy of segregation, in 15 cases (C, S, Si and H), rev-vdW-DF2 was off by a mean 0.29 eV (23% of their mean size), and by 56% in the changes between them, which missed our mark. The first figure is 25% in RPBE, 25% in BEEF-vdW and 30% in r²SCAN+rVV10. Those on a lattice site were off by 0.70 eV (50%) and 0.75 eV (79%), against measurements that we had marked beforehand as weak. For the barriers against measured ones, most of which are of diffusion in the bulk and were set beside the inner hop's, in 15 cases (C, H, N and O), rev-vdW-DF2 was off by a mean 0.24 eV (18% of their mean size), and by 34% in the changes between them, which missed our mark. The first figure is 17% in RPBE, 19% in BEEF-vdW and 19% in r²SCAN+rVV10."], "members": [{"member": "H", "rev-vdW-DF2": 0.7, "RPBE": 0.71, "BEEF-vdW": 0.78, "r²SCAN+rVV10": 0.73}, {"member": "B", "note": "The top before the shallow state has a minimum on its outer side that lies 0.13 eV under that side's state, so the barrier from there is that much higher.", "rev-vdW-DF2": 0.29, "RPBE": 0.28, "BEEF-vdW": 0.29, "r²SCAN+rVV10": 0.31}, {"member": "C", "note": "The shallow state has one of the film's atoms 1.4 Å off its site, so its energy includes that rearrangement. The top before the shallow state has a minimum on its inner side that lies 0.14 eV under that side's state, so the barrier from there is that much higher. The top before the shallow state is mainly a motion of other atoms than the one that goes in, so its prefactors are rough.", "rev-vdW-DF2": 1.04, "RPBE": 1.18, "BEEF-vdW": 1.16, "r²SCAN+rVV10": 1.17}, {"member": "N", "rev-vdW-DF2": 1.92, "RPBE": 2.09, "BEEF-vdW": 2.15, "r²SCAN+rVV10": 2.06}, {"member": "O", "note": "The top before the deep state may be too high, as another route couldn't be settled in DFT. Its proposed saddle didn't converge.", "rev-vdW-DF2": 2.69, "RPBE": 2.9, "BEEF-vdW": 2.99, "r²SCAN+rVV10": 2.93}, {"member": "F", "note": "The shallow state has one of the film's atoms 1.5 Å off its site, so its energy includes that rearrangement. The shallow state isn't the lowest that was found. A structure with one of the film's atoms moved by over 1.5 Å lies 0.13 eV lower, in rev-vdW-DF2 on the structures' mesh, and such structures weren't sought for themselves. The deep state isn't the lowest that was found. A structure with one of the film's atoms moved by over 1.5 Å lies 0.34 eV lower, in rev-vdW-DF2 on the structures' mesh, and such structures weren't sought for themselves.", "rev-vdW-DF2": 3.85, "RPBE": 4.15, "BEEF-vdW": 4.2, "r²SCAN+rVV10": 4.03}, {"member": "P", "note": "The shallow state has one of the film's atoms 1.5 Å off its site, so its energy includes that rearrangement. The shallow state isn't the lowest that was found. A structure with one of the film's atoms moved by over 1.5 Å lies 3.29 eV lower, in rev-vdW-DF2 on the structures' mesh, and such structures weren't sought for themselves. The deep state isn't the lowest that was found. A structure with one of the film's atoms moved by over 1.5 Å lies 3.76 eV lower, in rev-vdW-DF2 on the structures' mesh, and such structures weren't sought for themselves.", "rev-vdW-DF2": 4.06, "RPBE": 4.1, "BEEF-vdW": 4.29, "r²SCAN+rVV10": 4.39}, {"member": "S", "note": "The deep state has one of the film's atoms 1.3 Å off its site, so its energy includes that rearrangement. The deep state isn't the lowest that was found. A structure with one of the film's atoms moved by over 1.5 Å lies 3.45 eV lower, in rev-vdW-DF2 on the structures' mesh, and such structures weren't sought for themselves. The top before the deep state has a minimum on its inner side that lies 0.26 eV under that side's state, so the barrier from there is that much higher. The top before the deep state is mainly a motion of other atoms than the one that goes in, so its prefactors are rough.", "rev-vdW-DF2": 4.78, "RPBE": 4.95, "BEEF-vdW": 5.18, "r²SCAN+rVV10": 5.2}, {"member": "Cl", "note": "The deep state has one of the film's atoms 1.5 Å off its site, so its energy includes that rearrangement. The deep state isn't the lowest that was found. A structure with one of the film's atoms moved by over 1.5 Å lies 3.40 eV lower, in rev-vdW-DF2 on the structures' mesh, and such structures weren't sought for themselves. The top before the deep state is mainly a motion of other atoms than the one that goes in, so its prefactors are rough.", "rev-vdW-DF2": 6.37, "RPBE": 6.63, "BEEF-vdW": 6.85, "r²SCAN+rVV10": 6.75}], "agreement": {"margin": 0.05, "all methods": {"on_each_member's_sign": {"agree": 9, "disagree": 0}, "on_each_pair's_order": {"agree": 35, "disagree": 0, "too_close_to_tell": 1}}, "RPBE against rev-vdW-DF2": {"on_each_member's_sign": {"agree": 9, "disagree": 0}, "on_each_pair's_order": {"agree": 35, "disagree": 0, "too_close_to_tell": 1}, "mean_difference": 0.143, "mean_absolute_difference_as_percent_of_the_mean_size": 5.1, "mean_absolute_difference_in_changes_between_members_as_percent_of_their_mean_size": 5.3}, "BEEF-vdW against rev-vdW-DF2": {"on_each_member's_sign": {"agree": 9, "disagree": 0}, "on_each_pair's_order": {"agree": 36, "disagree": 0}, "mean_difference": 0.243, "mean_absolute_difference_as_percent_of_the_mean_size": 8.5, "mean_absolute_difference_in_changes_between_members_as_percent_of_their_mean_size": 7.7}, "r²SCAN+rVV10 against rev-vdW-DF2": {"on_each_member's_sign": {"agree": 9, "disagree": 0}, "on_each_pair's_order": {"agree": 36, "disagree": 0}, "mean_difference": 0.208, "mean_absolute_difference_as_percent_of_the_mean_size": 7.3, "mean_absolute_difference_in_changes_between_members_as_percent_of_their_mean_size": 7.1}}}, {"quantity": "the barrier from the face to the shallow state, in eV", "methods_and_checks": ["Plane-wave PAW DFT in VASP 6.6.1, with its usual datasets at 450 eV. rev-vdW-DF2 made the structures, from the proposals of the learned potential PET-MAD. RPBE, BEEF-vdW and r²SCAN+rVV10 are single points on those, with all lengths scaled to each one's own lattice. The face is an ideal one, in a small cell with no other defect, and energies are electronic unless they say otherwise. The shallow zone is the first 2 to 3 Å under the face, and the deep one the next as many. The values are for one atom going under, while any others stay on the face. Our check against measurements, mostly quoted ones, had only lone atoms in pure metals, with no halogen and only two on a lattice site. It added the interstitials' zero-point energies. For the deepest H's energy against the enthalpy of solution in the bulk, in 14 cases (H), rev-vdW-DF2 was off by a mean 0.11 eV (24% of their mean size), and by 21% in the changes between them, which met our mark. The first figure is 42% in RPBE, 52% in BEEF-vdW and 23% in r²SCAN+rVV10. For the face's state against the deepest, beside the enthalpy of segregation, in 15 cases (C, S, Si and H), rev-vdW-DF2 was off by a mean 0.29 eV (23% of their mean size), and by 56% in the changes between them, which missed our mark. The first figure is 25% in RPBE, 25% in BEEF-vdW and 30% in r²SCAN+rVV10. Those on a lattice site were off by 0.70 eV (50%) and 0.75 eV (79%), against measurements that we had marked beforehand as weak. For the barriers against measured ones, most of which are of diffusion in the bulk and were set beside the inner hop's, in 15 cases (C, H, N and O), rev-vdW-DF2 was off by a mean 0.24 eV (18% of their mean size), and by 34% in the changes between them, which missed our mark. The first figure is 17% in RPBE, 19% in BEEF-vdW and 19% in r²SCAN+rVV10."], "members": [{"member": "H", "rev-vdW-DF2": 0.89, "RPBE": 0.88, "BEEF-vdW": 0.96, "r²SCAN+rVV10": 0.91}, {"member": "C", "note": "The shallow state has one of the film's atoms 1.4 Å off its site, so its energy includes that rearrangement. The top before the shallow state has a minimum on its inner side that lies 0.14 eV under that side's state, so the barrier from there is that much higher. The top before the shallow state is mainly a motion of other atoms than the one that goes in, so its prefactors are rough.", "rev-vdW-DF2": 0.57, "RPBE": 0.63, "BEEF-vdW": 0.65, "r²SCAN+rVV10": 0.66}, {"member": "N", "rev-vdW-DF2": 1.34, "RPBE": 1.5, "BEEF-vdW": 1.48, "r²SCAN+rVV10": 1.5}, {"member": "O", "note": "The top before the deep state may be too high, as another route couldn't be settled in DFT. Its proposed saddle didn't converge.", "rev-vdW-DF2": 2.21, "RPBE": 2.45, "BEEF-vdW": 2.47, "r²SCAN+rVV10": 2.45}, {"member": "F", "note": "The shallow state has one of the film's atoms 1.5 Å off its site, so its energy includes that rearrangement. The shallow state isn't the lowest that was found. A structure with one of the film's atoms moved by over 1.5 Å lies 0.13 eV lower, in rev-vdW-DF2 on the structures' mesh, and such structures weren't sought for themselves. The deep state isn't the lowest that was found. A structure with one of the film's atoms moved by over 1.5 Å lies 0.34 eV lower, in rev-vdW-DF2 on the structures' mesh, and such structures weren't sought for themselves.", "rev-vdW-DF2": 3.18, "RPBE": 3.3, "BEEF-vdW": 3.22, "r²SCAN+rVV10": 3.21}, {"member": "P", "note": "The shallow state has one of the film's atoms 1.5 Å off its site, so its energy includes that rearrangement. The shallow state isn't the lowest that was found. A structure with one of the film's atoms moved by over 1.5 Å lies 3.29 eV lower, in rev-vdW-DF2 on the structures' mesh, and such structures weren't sought for themselves. The deep state isn't the lowest that was found. A structure with one of the film's atoms moved by over 1.5 Å lies 3.76 eV lower, in rev-vdW-DF2 on the structures' mesh, and such structures weren't sought for themselves.", "rev-vdW-DF2": 3.9, "RPBE": 3.88, "BEEF-vdW": 4.09, "r²SCAN+rVV10": 4.26}], "agreement": {"margin": 0.05, "all methods": {"on_each_member's_sign": {"agree": 6, "disagree": 0}, "on_each_pair's_order": {"agree": 15, "disagree": 0}}, "RPBE against rev-vdW-DF2": {"on_each_member's_sign": {"agree": 6, "disagree": 0}, "on_each_pair's_order": {"agree": 15, "disagree": 0}, "mean_difference": 0.0917, "mean_absolute_difference_as_percent_of_the_mean_size": 5.0, "mean_absolute_difference_in_changes_between_members_as_percent_of_their_mean_size": 7.7}, "BEEF-vdW against rev-vdW-DF2": {"on_each_member's_sign": {"agree": 6, "disagree": 0}, "on_each_pair's_order": {"agree": 15, "disagree": 0}, "mean_difference": 0.13, "mean_absolute_difference_as_percent_of_the_mean_size": 6.5, "mean_absolute_difference_in_changes_between_members_as_percent_of_their_mean_size": 6.2}, "r²SCAN+rVV10 against rev-vdW-DF2": {"on_each_member's_sign": {"agree": 6, "disagree": 0}, "on_each_pair's_order": {"agree": 15, "disagree": 0}, "mean_difference": 0.15, "mean_absolute_difference_as_percent_of_the_mean_size": 7.4, "mean_absolute_difference_in_changes_between_members_as_percent_of_their_mean_size": 9.8}}}, {"quantity": "the barrier from the shallow state to the deep state, in eV", "methods_and_checks": ["Plane-wave PAW DFT in VASP 6.6.1, with its usual datasets at 450 eV. rev-vdW-DF2 made the structures, from the proposals of the learned potential PET-MAD. RPBE, BEEF-vdW and r²SCAN+rVV10 are single points on those, with all lengths scaled to each one's own lattice. The face is an ideal one, in a small cell with no other defect, and energies are electronic unless they say otherwise. The shallow zone is the first 2 to 3 Å under the face, and the deep one the next as many. The values are for one atom going under, while any others stay on the face. Our check against measurements, mostly quoted ones, had only lone atoms in pure metals, with no halogen and only two on a lattice site. It added the interstitials' zero-point energies. For the deepest H's energy against the enthalpy of solution in the bulk, in 14 cases (H), rev-vdW-DF2 was off by a mean 0.11 eV (24% of their mean size), and by 21% in the changes between them, which met our mark. The first figure is 42% in RPBE, 52% in BEEF-vdW and 23% in r²SCAN+rVV10. For the face's state against the deepest, beside the enthalpy of segregation, in 15 cases (C, S, Si and H), rev-vdW-DF2 was off by a mean 0.29 eV (23% of their mean size), and by 56% in the changes between them, which missed our mark. The first figure is 25% in RPBE, 25% in BEEF-vdW and 30% in r²SCAN+rVV10. Those on a lattice site were off by 0.70 eV (50%) and 0.75 eV (79%), against measurements that we had marked beforehand as weak. For the barriers against measured ones, most of which are of diffusion in the bulk and were set beside the inner hop's, in 15 cases (C, H, N and O), rev-vdW-DF2 was off by a mean 0.24 eV (18% of their mean size), and by 34% in the changes between them, which missed our mark. The first figure is 17% in RPBE, 19% in BEEF-vdW and 19% in r²SCAN+rVV10."], "members": [{"member": "H", "rev-vdW-DF2": 0.36, "RPBE": 0.38, "BEEF-vdW": 0.39, "r²SCAN+rVV10": 0.41}, {"member": "B", "note": "The top before the shallow state has a minimum on its outer side that lies 0.13 eV under that side's state, so the barrier from there is that much higher.", "rev-vdW-DF2": 1.2, "RPBE": 1.17, "BEEF-vdW": 1.23, "r²SCAN+rVV10": 1.25}, {"member": "C", "note": "The shallow state has one of the film's atoms 1.4 Å off its site, so its energy includes that rearrangement. The top before the shallow state has a minimum on its inner side that lies 0.14 eV under that side's state, so the barrier from there is that much higher. The top before the shallow state is mainly a motion of other atoms than the one that goes in, so its prefactors are rough.", "rev-vdW-DF2": 1.49, "RPBE": 1.37, "BEEF-vdW": 1.42, "r²SCAN+rVV10": 1.45}, {"member": "O", "note": "The top before the deep state may be too high, as another route couldn't be settled in DFT. Its proposed saddle didn't converge.", "rev-vdW-DF2": 1.16, "RPBE": 1.1, "BEEF-vdW": 1.11, "r²SCAN+rVV10": 1.18}, {"member": "F", "note": "The shallow state has one of the film's atoms 1.5 Å off its site, so its energy includes that rearrangement. The shallow state isn't the lowest that was found. A structure with one of the film's atoms moved by over 1.5 Å lies 0.13 eV lower, in rev-vdW-DF2 on the structures' mesh, and such structures weren't sought for themselves. The deep state isn't the lowest that was found. A structure with one of the film's atoms moved by over 1.5 Å lies 0.34 eV lower, in rev-vdW-DF2 on the structures' mesh, and such structures weren't sought for themselves.", "rev-vdW-DF2": 1.07, "RPBE": 0.96, "BEEF-vdW": 1.09, "r²SCAN+rVV10": 1.08}], "agreement": {"margin": 0.05, "all methods": {"on_each_member's_sign": {"agree": 5, "disagree": 0}, "on_each_pair's_order": {"agree": 8, "disagree": 0, "too_close_to_tell": 2}}, "RPBE against rev-vdW-DF2": {"on_each_member's_sign": {"agree": 5, "disagree": 0}, "on_each_pair's_order": {"agree": 9, "disagree": 0, "too_close_to_tell": 1}, "mean_difference": -0.06, "mean_absolute_difference_as_percent_of_the_mean_size": 6.4, "mean_absolute_difference_in_changes_between_members_as_percent_of_their_mean_size": 15.1}, "BEEF-vdW against rev-vdW-DF2": {"on_each_member's_sign": {"agree": 5, "disagree": 0}, "on_each_pair's_order": {"agree": 8, "disagree": 0, "too_close_to_tell": 2}, "mean_difference": -0.008, "mean_absolute_difference_as_percent_of_the_mean_size": 3.8, "mean_absolute_difference_in_changes_between_members_as_percent_of_their_mean_size": 11.7}, "r²SCAN+rVV10 against rev-vdW-DF2": {"on_each_member's_sign": {"agree": 5, "disagree": 0}, "on_each_pair's_order": {"agree": 9, "disagree": 0, "too_close_to_tell": 1}, "mean_difference": 0.018, "mean_absolute_difference_as_percent_of_the_mean_size": 3.2, "mean_absolute_difference_in_changes_between_members_as_percent_of_their_mean_size": 9.2}}}, {"quantity": "the barrier from the face to the deep state, in eV", "methods_and_checks": ["Plane-wave PAW DFT in VASP 6.6.1, with its usual datasets at 450 eV. rev-vdW-DF2 made the structures, from the proposals of the learned potential PET-MAD. RPBE, BEEF-vdW and r²SCAN+rVV10 are single points on those, with all lengths scaled to each one's own lattice. The face is an ideal one, in a small cell with no other defect, and energies are electronic unless they say otherwise. The shallow zone is the first 2 to 3 Å under the face, and the deep one the next as many. The values are for one atom going under, while any others stay on the face. Our check against measurements, mostly quoted ones, had only lone atoms in pure metals, with no halogen and only two on a lattice site. It added the interstitials' zero-point energies. For the deepest H's energy against the enthalpy of solution in the bulk, in 14 cases (H), rev-vdW-DF2 was off by a mean 0.11 eV (24% of their mean size), and by 21% in the changes between them, which met our mark. The first figure is 42% in RPBE, 52% in BEEF-vdW and 23% in r²SCAN+rVV10. For the face's state against the deepest, beside the enthalpy of segregation, in 15 cases (C, S, Si and H), rev-vdW-DF2 was off by a mean 0.29 eV (23% of their mean size), and by 56% in the changes between them, which missed our mark. The first figure is 25% in RPBE, 25% in BEEF-vdW and 30% in r²SCAN+rVV10. Those on a lattice site were off by 0.70 eV (50%) and 0.75 eV (79%), against measurements that we had marked beforehand as weak. For the barriers against measured ones, most of which are of diffusion in the bulk and were set beside the inner hop's, in 15 cases (C, H, N and O), rev-vdW-DF2 was off by a mean 0.24 eV (18% of their mean size), and by 34% in the changes between them, which missed our mark. The first figure is 17% in RPBE, 19% in BEEF-vdW and 19% in r²SCAN+rVV10."], "members": [{"member": "S", "note": "The deep state has one of the film's atoms 1.3 Å off its site, so its energy includes that rearrangement. The deep state isn't the lowest that was found. A structure with one of the film's atoms moved by over 1.5 Å lies 3.45 eV lower, in rev-vdW-DF2 on the structures' mesh, and such structures weren't sought for themselves. The top before the deep state has a minimum on its inner side that lies 0.26 eV under that side's state, so the barrier from there is that much higher. The top before the deep state is mainly a motion of other atoms than the one that goes in, so its prefactors are rough.", "rev-vdW-DF2": 5.04, "RPBE": 5.23, "BEEF-vdW": 5.41, "r²SCAN+rVV10": 5.46}, {"member": "Cl", "note": "The deep state has one of the film's atoms 1.5 Å off its site, so its energy includes that rearrangement. The deep state isn't the lowest that was found. A structure with one of the film's atoms moved by over 1.5 Å lies 3.40 eV lower, in rev-vdW-DF2 on the structures' mesh, and such structures weren't sought for themselves. The top before the deep state is mainly a motion of other atoms than the one that goes in, so its prefactors are rough.", "rev-vdW-DF2": 6.42, "RPBE": 6.69, "BEEF-vdW": 6.9, "r²SCAN+rVV10": 6.85}], "agreement": {"margin": 0.05, "all methods": {"on_each_member's_sign": {"agree": 2, "disagree": 0}, "on_each_pair's_order": {"agree": 1, "disagree": 0}}, "RPBE against rev-vdW-DF2": {"on_each_member's_sign": {"agree": 2, "disagree": 0}, "on_each_pair's_order": {"agree": 1, "disagree": 0}, "mean_difference": 0.23, "mean_absolute_difference_as_percent_of_the_mean_size": 4.0, "mean_absolute_difference_in_changes_between_members_as_percent_of_their_mean_size": 5.8}, "BEEF-vdW against rev-vdW-DF2": {"on_each_member's_sign": {"agree": 2, "disagree": 0}, "on_each_pair's_order": {"agree": 1, "disagree": 0}, "mean_difference": 0.425, "mean_absolute_difference_as_percent_of_the_mean_size": 7.4, "mean_absolute_difference_in_changes_between_members_as_percent_of_their_mean_size": 8.0}, "r²SCAN+rVV10 against rev-vdW-DF2": {"on_each_member's_sign": {"agree": 2, "disagree": 0}, "on_each_pair's_order": {"agree": 1, "disagree": 0}, "mean_difference": 0.425, "mean_absolute_difference_as_percent_of_the_mean_size": 7.4, "mean_absolute_difference_in_changes_between_members_as_percent_of_their_mean_size": 0.7}}}]}